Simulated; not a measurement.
{"formula": "SrCu2SbAs", "space_group": "P4/nmm", "property": "relaxed structure and formation energy", "method": {"name": "r²SCAN", "program": "dft", "known_error": "On compounds other than oxides and halides in our tests, it missed measured formation enthalpies by 0.06 eV per atom and volumes by 1.6% on average. Its competing phases and elements may have used any of our builds. Put on one zero, their energies agreed within 0.13 meV per atom in nine of ten, but about one magnetic run in fifty ended in another state."}, "notes": ["A learned potential took the relaxation's first steps, and DFT finished it. No distortion of lower symmetry was looked for, except any that an order of spins or orbitals brings, so the crystal may be unstable against one.", "The values with spin–orbit coupling rest on a further run, with no atom moved. All the others leave it out.", "The hull is built from a list of measured and predicted phases of these elements, in the same method. Most of those were relaxed by a learned potential and then loosely by DFT, which in a few left the potential's cell as it was.", "In our tests the cohesive energies of 22 transition metals missed by 0.4 eV per atom on average, and a compound carries its elements' errors in proportion.", "The states at the Fermi level are averaged over about 0.1 eV.", "A label such as Cu1 counts that element's sites, in the structure's order.", "Our list of phases has no other structure of this formula, so none was compared."], "values": {"formation_energy_eV_per_atom": -0.554, "energy_above_hull_meV_per_atom": 12, "cohesive_energy_eV_per_atom": 3.55, "band_gap_eV": 0.0, "states_at_fermi_level_per_eV_per_atom": 0.35, "unenhanced_sommerfeld_coefficient_mJ_per_K2_per_mol_of_atoms": 0.83, "density_g_per_cm3": 6.65, "volume_Å3_per_atom": 20.55, "magnetic_order": "none", "formation_energy_with_spin_orbit_eV_per_atom": -0.554, "band_gap_with_spin_orbit_eV": 0.0, "states_at_fermi_level_with_spin_orbit_per_eV_per_atom": 0.36, "dimensions_of_bonding": 3, "is_polar": false, "nearest_neighbours_Å": {"Cu–As": 2.5, "Cu–Sb": 2.62, "Sr–As": 3.32}, "neighbours": {"Sr": "4 As at 3.32 Å and 4 Sb at 3.41 Å", "Cu1": "4 Sb at 2.64 Å and 4 Cu at 3.15 Å", "Cu2": "4 As at 2.50 Å and 1 Sb at 2.62 Å [CuAs₄, all to one side, with angles of 78 and 126°]", "Sb": "5 Cu (1 at 2.62 and 4 at 2.64 Å) and 4 Sr at 3.41 Å", "As": "4 Cu at 2.50 Å and 4 Sr at 3.32 Å [distorted AsCu₄Sr₄ triangular dodecahedron]"}, "shortest_distances_of_other_pairs_Å": {"Sr–Cu": 3.43}, "lowest_mixture_of_other_formulas": [{"formula": "SrCuAs", "space_group": "P6_3/mmc", "share_of_atoms": 0.6, "formation_energy_eV_per_atom": -0.944, "structure_is_from": "the Materials Project"}, {"formula": "Cu", "share_of_atoms": 0.2}, {"formula": "Sb", "share_of_atoms": 0.2}], "energy_above_that_mixture_meV_per_atom": 12}, "structure": {"origin_choice": 2, "cell": {"a": 4.46, "c": 10.329}, "sites": [["Sr", "2c", 0.25, 0.25, 0.2615], ["Cu", "2a", 0.75, 0.25, 0], ["Cu", "2c", 0.25, 0.25, 0.609], ["Sb", "2c", 0.25, 0.25, 0.863], ["As", "2b", 0.75, 0.25, 0.5]], "relaxed_in": "r²SCAN", "before_relaxation": {"source": "a calculated one from the Open Quantum Materials Database", "space_group": "P4/nmm", "origin_choice": 2, "cell": {"a": 4.456, "c": 10.414}, "sites": [["Sr", "2c", 0.25, 0.25, 0.2604], ["Cu", "2a", 0.75, 0.25, 0], ["Cu", "2c", 0.25, 0.25, 0.6111], ["Sb", "2c", 0.25, 0.25, 0.8618], ["As", "2b", 0.75, 0.25, 0.5]]}}, "notes_on_the_results": {"notes": ["Through its 4 As, Sr shares a face with 1 Cu, edges with 4 Sr and 4 Cu, and corners with 4 Sr (Sr–As–Sr 84°) and 4 Cu. Through its 4 As, Cu2 shares a face with 1 Sr, edges with 4 Sr and 4 Cu, and corners with 4 Sr and 4 Cu (Cu–As–Cu 126°). That count leaves out Sb.", "The formation energy is relative to fcc Sr (ferromagnetic in r²SCAN, unlike the real metal; the moments lower that metal by about 8 meV per Sr atom), fcc Cu, rhombohedral Sb and black As (not its usual form).", "No lower state came from starting with parallel spins."]}, "run_times": {"relaxation_and_ground_state": ["The learned potential PET-MAD, first guess at the structure, which DFT may not use (10 atoms): 13 s on 4 vCPUs (AMD EPYC).", "r²SCAN single point, 5 runs (10 atoms): from 9 s (192 k-points, light settings) to 19 s (432 k-points) on 4 vCPUs (AMD EPYC), summing to 73 s.", "r²SCAN relaxation, 2 runs (10 atoms): 11 s (196 k-points, 5 steps) and 12 s (432 k-points, 4 steps) on 16 vCPUs (AMD EPYC).", "r²SCAN single point with band energies (10 atoms, 256 k-points, bands at 121 k-points): 11 s on 16 vCPUs (AMD EPYC).", "r²SCAN single point with density of states (10 atoms, 147 k-points, 1,176-point k-mesh for the density of states): 11 s on 16 vCPUs (AMD EPYC).", "r²SCAN+SOC single point with density of states (10 atoms, 147 k-points, 1,176-point k-mesh for the density of states): 34 s on 16 vCPUs (AMD EPYC).", "Together these used 27 vCPU-minutes."]}}